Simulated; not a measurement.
{"formula": "Ag2InGaS4", "space_group": "I-4", "property": "point defect", "of": {"defect": "Ag vacancy", "site": ["Ag", "2c", 0, 0.5, 0.25]}, "method": {"name": "DD-RSH-CAM supercell at one k-point, with the atoms held where r²SCAN left them after a search in PBEsol, and corrected for its size", "program": "VASP 6.6.1, with our DFT code for the band gap and the permittivities, and pydefect 0.10.1 for the correction", "known_error": "This sort of defect wasn't checked systematically, but donors' levels deeper than 0.1 eV were 0.4 eV from measured ones on average, and anion vacancies' 0.2 eV."}, "notes": ["Charges from +1 to −1 were calculated, in a supercell of 48 atoms whose images lie 10.7 Å apart. There, at one mean-value k-point, away from Γ, VASP relaxed nine defect structures with PBEsol, and then, with r²SCAN, the best at each charge that the defect held. A relaxation stops, often at its first step in the second functional, once it is predicted to gain under 4 meV more in the first or 8 meV in the second, and that gain is counted. One that runs out of steps may have up to 50 meV left. The size correction (after Kumagai and Oba) uses a static permittivity of 9.3 to 9.5 by axis. Of two sites it is on the one that is lowest at a charge of −1, by 0.06 eV in PBEsol. Its other charges were started only there, and on another site its levels may differ.", "Only the nearest neighbours are listed, so longer bonds may be left out.", "The remaining notes are on the crystal's structure and ground state.", "r²SCAN puts Cu's and Ag's filled d levels too high, so such a compound's gap is typically 0.6 to 1.1 eV too narrow, and can close."], "caution": "Some of these results are doubtful; see the notes after them.", "values": {"host_band_gap_eV": 2.35, "stable_charges": [1, -1], "further_charges_may_be_stable": true, "transition_levels": [{"charges": "+1/-1", "above_valence_band_eV": 0.29, "below_conduction_band_eV": 2.06}]}, "structure": {"cell": {"a": 5.823, "c": 10.873}, "sites": [["Ag", "2a", 0, 0, 0], ["Ag", "2c", 0, 0.5, 0.25], ["In", "2b", 0, 0, 0.5], ["Ga", "2d", 0, 0.5, 0.75], ["S", "8g", 0.2244, 0.2653, 0.6316]], "relaxed_in": "r²SCAN", "starting_structure": "a calculated one from the Materials Project"}, "ground_state": {"method": "r²SCAN", "program": "our DFT code", "energy_above_hull_meV_per_atom": 0, "magnetic_order": "none"}, "notes_on_the_results": {"notes": ["VASP then ran DD-RSH-CAM on three of the defect's structures and on the perfect cell, with the atoms held. Those are the states that were stable in r²SCAN or might become so, and the hybrid hasn't tested any other charge. The valence-band top is the perfect cell's highest level, moved by r²SCAN's step from its k-point to the true top, and the gap of 2.3 eV is DD-RSH-CAM's by our DFT code. DD-RSH-CAM's share of exact exchange falls from 100% at short range to 16% at long range, which is the inverse of the crystal's electronic permittivity, and is half way between at 0.4 Å.", "As the Fermi level rises through the gap, the defect's charge goes from +1 to −1. (+1/−1) lies 0.29 eV above the valence-band top and 2.06 eV below the conduction-band bottom. It takes more than one electron at once (negative U), and there the charge 0 lies 0.19 eV higher by a hydrogen-like estimate.", "Counting from the valence-band top, the study from r²SCAN's energies, in HSE06's gap of 1.8 eV, has (0/−1) shallow, about 0.1 eV from the valence-band top by a hydrogen-like model.", "At a charge of −1, its 4 nearest S (at first 2.57 Å away) move about 0.1 Å inwards. At a charge of +1, one S atom nearby moves 1.1 Å, and then has 1 S at 2.10 Å, 1 Ga at 2.40 Å and 1 Ag at 2.56 Å, while one other S atom moves 0.9 Å.", "In DD-RSH-CAM some of the charge is in a band at a charge of 0, so that state is left out.", "A charge of 0 came out stable in r²SCAN, and here its energy is only an estimate, so the level that skips it may be false."]}, "run_times": {"this_property": ["Our DFT code, r²SCAN DFPT permittivity and Born charges with their ground state (8 atoms, 128 k-points, 9×9×9 k-mesh for the density and further k-points of its own for the field's response): 3.5 min on 4 vCPUs (Intel Xeon Platinum 8488C).", "Our DFT code, RPA@r²SCAN dielectric matrix at one q-point with its ground state (8 atoms, 4 k-points, 769 empty bands, 150 eV screening cutoff): 17 s on 16 vCPUs (AMD EPYC).", "Our DFT code, DD-RSH-CAM single point (8 atoms, 75 k-points): 41 s on 16 vCPUs (AMD EPYC).", "Our DFT code, r²SCAN single point (8 atoms, 4×4×4 k-mesh): 6 s on 4 vCPUs (AMD EPYC).", "Our DFT code, HSE06 single point (8 atoms, 75 k-points): 30 s on 16 vCPUs (AMD EPYC).", "Our DFT code, r²SCAN single point with band energies (8 atoms, 5×5×5 k-mesh, bands at 4 k-points): 7 s on 4 vCPUs (AMD EPYC).", "Our DFT code, r²SCAN DFPT Γ-point phonons, permittivity and Born charges with their ground state (8 atoms, 128 k-points, 9×9×9 k-mesh for the density and further k-points of its own for the field's response): 80 s on 16 vCPUs (AMD EPYC).", "pydefect, finite-size charge corrections, 11 runs: 2 to 4 s each on 4 vCPUs, summing to 30 s.", "Its runs, timed or not, include those on the perfect crystal, and the semilocal search for the defect's structures."]}}